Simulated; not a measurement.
{"material": "amorphous Al₂O₃ on monolayer MoTe₂", "family": "amorphous insulators on monolayer channels", "design": {"channel": "MoTe2", "host": "Al", "guest": null, "share": 0.2, "nitrogen": 0}, "what": "one periodic stack of amorphous Al₂O₃ and monolayer MoTe₂, with two interfaces", "formula": "Al68Mo12H8O106Te24", "method": "A stack is periodic, with one perfect trigonal prismatic sheet of 12 formula units between the two faces of a film of the insulator. The film was melted and quenched alone by the learned potential PET-MAD, with every mass set to 25 u, and four hydrogens on each face, which extra anions balance (two H₂O in an oxide). Restraints kept it within 21 Å, the anions apart, and each hydrogen on an anion near its face. That potential, with D3's dispersion, laid the sheet on the film and set the stack's height. Then r²SCAN+rVV10 relaxed its atoms for up to about eight steps at Γ, and r²SCAN at one other k-point lined up the sheet and the film's middle by the potentials at their atoms. The insulator's edges are medians over 6 cells of the glass alone, which PET-MAD quenched and r²SCAN relaxed. They are from PBE0 with 1/ε∞ of exact exchange, in one snapshot of PET-MAD's zero-point and 300 K vibrations. The sheet is cut from the 2H crystal, as r²SCAN+rVV10 relaxes that. Its edges are the free sheet's in HSE06, each moved as spin–orbit coupling moves r²SCAN's. The code is our DFT code, but for the crystal, the spin–orbit shifts and the glass's ε∞, which are VASP's.", "check_against_measurements": {"summary": "This method failed its check, against 20 barriers for holes by photoemission on MoS₂ and WS₂ of one or more layers. A change of insulator was 1.31 eV off (root mean square), where 0.5 was allowed and predicting no change gives 1.28. The values were 1.0 eV off, and the worst, one each of TiO₂ and ZnO, 2.5 eV. Three changes of channel on silica were 0.95 eV off, against 0.57. Six conduction edges by internal photoemission were from 0.4 eV too low to 1.4 eV too high. These figures are from before hydrogen was tethered to the anions in the melt. The channel's gap, which the barrier for electrons subtracts, is unchecked, as are the density, the permittivity and the bonds.", "properties": {}}, "caveats": ["The barriers rest on the dipoles of the film's faces, which the potential and the assumed amount of hydrogen set, and the standard errors leave that out. The potential feels no long-range field, and nothing keeps a film unpolarised. So a stack's barriers are for the film's middle, between faces whose own can differ by 2 eV. An insulator that is grown on a sheet may meet it quite differently, and its screening of the sheet's gap isn't included.", "A stack has a gap if r²SCAN gives it over 0.3 eV at its one k-point. The others are averaged in, and the mean is unsound if they are the majority.", "By our own rule, a cell is partly crystallised if its cations' strongest Bragg peak is over half a perfect crystal's. Glassy ones have 0.15 to 0.4 of it, and some lie between.", "The hybrid's gaps of these glasses can miss those of real films by about 2 eV either way. Silica's is 9.9 eV against a measured 8.9 (Afanas'ev and Stesmans, 2000).", "The quick quench leaves defects in some films, such as molecules of water, or silicon with under four anions."], "this_stack": {"electron_barrier_ev": 1.43, "hole_barrier_ev": 4.447, "r2scan_gap_at_one_k_point_ev": 1.523}, "mean_of_all_stacks": {"electron_barrier_ev": 1.482, "hole_barrier_ev": 4.395, "percent_with_a_gap": 100.0}, "partly_crystallised": false, "strongest_bragg_peak_of_the_cations": 0.164, "closest_pair_across_without_hydrogen": {"atoms": "Te–O", "angstrom": 3.02}, "hydrogens_on_no_anion": 0, "oxygens_with_two_or_more_hydrogens": 0, "quench_ps": 13.8, "structure_from_learned_potential": {"lattice_angstrom": [[12.271, 0.0, 0.0], [-6.135, 10.627, 0.0], [0.0, 0.0, 26.041]], "sites_fractional": [["Mo", 0.1642, 0.6753, 0.0624], ["Te", 0.8318, 0.3434, 0.9945], ["Te", 0.8302, 0.3423, 0.1311], ["Mo", 0.3318, 0.008, 0.0642], ["Te", 0.9966, 0.6755, 0.9938], ["Te", 0.997, 0.674, 0.1319], ["Mo", 0.1638, 0.1769, 0.0643], ["Te", 0.8319, 0.8425, 0.9926], ["Te", 0.8277, 0.8409, 0.1313], ["Mo", 0.3306, 0.5083, 0.0619], ["Te", 0.9988, 0.1761, 0.9939], ["Te", 0.9952, 0.1748, 0.1319], ["Mo", 0.4978, 0.843, 0.0603], ["Te", 0.1642, 0.5091, 0.993], ["Te", 0.1657, 0.5094, 0.1314], ["Mo", 0.4962, 0.3422, 0.0627], ["Te", 0.1638, 0.0088, 0.9976], ["Te", 0.1636, 0.008, 0.1328], ["Mo", 0.6646, 0.6757, 0.0607], ["Te", 0.3289, 0.34, 0.9937], ["Te", 0.3313, 0.344, 0.1321], ["Mo", 0.8303, 0.0084, 0.0619], ["Te", 0.4966, 0.6738, 0.9918], ["Te", 0.4995, 0.6782, 0.1285], ["Mo", 0.6631, 0.1753, 0.0623], ["Te", 0.3292, 0.8423, 0.9927], ["Te", 0.3325, 0.8401, 0.1313], ["Mo", 0.8297, 0.5095, 0.0626], ["Te", 0.4945, 0.174, 0.9942], ["Te", 0.4985, 0.1768, 0.132], ["Mo", 0.9951, 0.8404, 0.0637], ["Te", 0.6622, 0.5064, 0.9924], ["Te", 0.6632, 0.5104, 0.1309], ["Mo", 0.9987, 0.3428, 0.0628], ["Te", 0.6649, 0.0104, 0.992], ["Te", 0.6627, 0.0076, 0.1302], ["Al", 0.2706, 0.9418, 0.3522], ["O", 0.7947, 0.2845, 0.3565], ["O", 0.8561, 0.4414, 0.6121], ["O", 0.508, 0.8775, 0.4406], ["O", 0.1024, 0.131, 0.552], ["O", 0.423, 0.3525, 0.2794], ["Al", 0.4282, 0.5643, 0.7615], ["O", 0.5196, 0.017, 0.7063], ["Al", 0.6688, 0.3033, 0.3929], ["O", 0.6014, 0.1693, 0.785], ["Al", 0.4133, 0.3283, 0.4281], ["Al", 0.5382, 0.0057, 0.3984], ["O", 0.0786, 0.3288, 0.508], ["O", 0.388, 0.1646, 0.551], ["O", 0.2995, 0.5155, 0.7159], ["Al", 0.1176, 0.0993, 0.7384], ["O", 0.3173, 0.6602, 0.5701], ["Al", 0.2305, 0.7652, 0.799], ["O", 0.3166, 0.7601, 0.6877], ["O", 0.054, 0.3943, 0.7037], ["O", 0.7, 0.5022, 0.6418], ["Al", 0.6169, 0.1259, 0.661], ["Al", 0.4459, 0.0674, 0.7587], ["Al", 0.397, 0.177, 0.6583], ["O", 0.658, 0.3995, 0.8315], ["O", 0.7671, 0.0823, 0.7607], ["O", 0.4151, 0.1546, 0.8304], ["O", 0.1281, 0.6077, 0.7579], ["O", 0.7524, 0.8318, 0.6528], ["O", 0.6668, 0.6303, 0.8317], ["O", 0.4487, 0.4021, 0.8836], ["O", 0.8525, 0.5568, 0.5116], ["O", 0.1992, 0.2999, 0.2854], ["O", 0.7081, 0.8289, 0.4658], ["O", 0.4724, 0.6631, 0.4966], ["Al", 0.341, 0.4414, 0.2746], ["O", 0.2136, 0.3526, 0.6305], ["Al", 0.1985, 0.7528, 0.6458], ["O", 0.2857, 0.6307, 0.4165], ["Al", 0.4592, 0.6678, 0.5655], ["O", 0.5877, 0.312, 0.3401], ["Al", 0.3914, 0.7282, 0.4642], ["Al", 0.0488, 0.2122, 0.8224], ["O", 0.2671, 0.0283, 0.6296], ["O", 0.207, 0.2571, 0.7296], ["O", 0.1313, 0.5879, 0.6455], ["O", 0.6013, 0.8262, 0.5711], ["Al", 0.726, 0.9069, 0.5233], ["Al", 0.7459, 0.2094, 0.757], ["Al", 0.6603, 0.7675, 0.7116], ["Al", 0.3724, 0.4089, 0.6088], ["Al", 0.278, 0.2101, 0.3087], ["Al", 0.1991, 0.7279, 0.4243], ["O", 0.859, 0.6316, 0.7717], ["Al", 0.302, 0.9829, 0.5664], ["O", 0.5881, 0.5625, 0.3313], ["Al", 0.5812, 0.4242, 0.3049], ["O", 0.3971, 0.5493, 0.2263], ["Al", 0.014, 0.4288, 0.7674], ["O", 0.176, 0.0378, 0.7851], ["O", 0.4222, 0.9703, 0.3553], ["O", 0.7828, 0.4368, 0.4294], ["O", 0.1065, 0.2673, 0.3992], ["Al", 0.2669, 0.1328, 0.8365], ["O", 0.638, 0.1846, 0.5317], ["Al", 0.5898, 0.0327, 0.5551], ["O", 0.7624, 0.8392, 0.7643], ["O", 0.0642, 0.5556, 0.521], ["O", 0.3232, 0.2644, 0.3719], ["Al", 0.9887, 0.4416, 0.647], ["O", 0.8963, 0.0916, 0.852], ["Al", 0.8386, 0.6927, 0.5056], ["Al", 0.1344, 0.2923, 0.5684], ["Al", 0.4728, 0.5685, 0.3676], ["O", 0.4591, 0.491, 0.4263], ["O", 0.6402, 0.1933, 0.8923], ["O", 0.4317, 0.9631, 0.5598], ["O", 0.8656, 0.807, 0.3365], ["Al", 0.6833, 0.4506, 0.4769], ["O", 0.2763, 0.7217, 0.8521], ["O", 0.3653, 0.8993, 0.7734], ["O", 0.6732, 0.7405, 0.2564], ["Al", 0.5793, 0.6445, 0.4563], ["Al", 0.8356, 0.0032, 0.7873], ["Al", 0.2211, 0.5664, 0.3552], ["Al", 0.1834, 0.3592, 0.6957], ["Al", 0.078, 0.8997, 0.8202], ["O", 0.186, 0.991, 0.519], ["O", 0.8656, 0.3418, 0.4995], ["Al", 0.7656, 0.4617, 0.7793], ["O", 0.8572, 0.9247, 0.5562], ["Al", 0.943, 0.4225, 0.3544], ["O", 0.2737, 0.762, 0.4854], ["Al", 0.7728, 0.5153, 0.5802], ["Al", 0.5762, 0.2324, 0.8415], ["Al", 0.0245, 0.9639, 0.5449], ["Al", 0.9358, 0.5059, 0.4644], ["O", 0.3476, 0.5417, 0.8283], ["O", 0.6601, 0.0407, 0.6179], ["Al", 0.8022, 0.7341, 0.8027], ["O", 0.5702, 0.8347, 0.6893], ["O", 0.5359, 0.7975, 0.8764], ["Al", 0.2053, 0.6875, 0.5438], ["O", 0.7918, 0.6754, 0.5711], ["Al", 0.3375, 0.3975, 0.841], ["O", 0.1798, 0.9869, 0.8734], ["Al", 0.7362, 0.6879, 0.3034], ["Al", 0.1175, 0.9118, 0.4585], ["Al", 0.5653, 0.4741, 0.8369], ["O", 0.5689, 0.6015, 0.7153], ["O", 0.5419, 0.1979, 0.6276], ["O", 0.5511, 0.3299, 0.4435], ["Al", 0.4043, 0.7036, 0.8393], ["Al", 0.7454, 0.1865, 0.4803], ["O", 0.086, 0.4283, 0.3295], ["O", 0.745, 0.2583, 0.6905], ["O", 0.1861, 0.6948, 0.3527], ["O", 0.9296, 0.5467, 0.3284], ["Al", 0.6408, 0.8698, 0.4148], ["Al", 0.0183, 0.3047, 0.444], ["O", 0.9234, 0.5174, 0.7031], ["O", 0.564, 0.7143, 0.3952], ["Al", 0.9948, 0.3969, 0.5395], ["O", 0.3188, 0.0833, 0.3095], ["Al", 0.6517, 0.8957, 0.6328], ["O", 0.9955, 0.0962, 0.774], ["O", 0.6752, 0.9957, 0.3738], ["O", 0.0102, 0.44, 0.4193], ["O", 0.6358, 0.4037, 0.5438], ["O", 0.8487, 0.3709, 0.7823], ["Al", 0.8104, 0.1496, 0.369], ["Al", 0.0361, 0.6882, 0.3544], ["Al", 0.5779, 0.4695, 0.6874], ["O", 0.9707, 0.837, 0.4935], ["O", 0.7384, 0.5453, 0.2792], ["O", 0.4802, 0.5654, 0.6027], ["O", 0.3031, 0.3364, 0.5499], ["O", 0.0127, 0.3457, 0.5989], ["O", 0.662, 0.4136, 0.7266], ["Al", 0.1114, 0.9256, 0.6553], ["O", 0.2263, 0.8928, 0.4195], ["O", 0.0727, 0.9948, 0.4156], ["O", 0.2041, 0.2402, 0.8446], ["O", 0.0977, 0.7818, 0.7914], ["O", 0.0487, 0.9922, 0.6915], ["O", 0.3865, 0.1399, 0.7211], ["Al", 0.8428, 0.8146, 0.6056], ["Al", 0.2629, 0.1833, 0.5264], ["O", 0.0602, 0.3536, 0.8099], ["O", 0.1163, 0.0957, 0.3323], ["Al", 0.4543, 0.8528, 0.7269], ["Al", 0.0169, 0.9331, 0.3492], ["Al", 0.0745, 0.2714, 0.3291], ["O", 0.9272, 0.8552, 0.833], ["O", 0.1024, 0.8511, 0.3348], ["O", 0.4519, 0.7286, 0.7704], ["O", 0.0073, 0.8776, 0.6024], ["O", 0.6288, 0.1556, 0.4273], ["O", 0.0297, 0.666, 0.426], ["Al", 0.7691, 0.4199, 0.6748], ["Al", 0.0086, 0.6706, 0.7372], ["Al", 0.1698, 0.1638, 0.4032], ["O", 0.1977, 0.805, 0.5833], ["O", 0.6946, 0.6053, 0.4709], ["Al", 0.5507, 0.2436, 0.5602], ["O", 0.4458, 0.4337, 0.786], ["O", 0.8617, 0.1763, 0.4353], ["O", 0.3414, 0.5348, 0.3303], ["O", 0.9189, 0.1618, 0.3251], ["O", 0.0955, 0.7833, 0.6841], ["O", 0.7052, 0.0347, 0.5117], ["O", 0.2715, 0.2116, 0.4602], ["Al", 0.219, 0.5968, 0.703], ["O", 0.4387, 0.3447, 0.6531], ["H", 0.4784, 0.6223, 0.2336], ["H", 0.8097, 0.5346, 0.2911], ["H", 0.7187, 0.8268, 0.2456], ["H", 0.4102, 0.1218, 0.3103], ["H", 0.1668, 0.9725, 0.91], ["H", 0.7127, 0.2608, 0.9085], ["H", 0.5315, 0.8652, 0.8929], ["H", 0.8442, 0.1087, 0.8744]]}, "structure_after_r2scan": {"lattice_angstrom": [[12.271, 0.0, 0.0], [-6.135, 10.627, 0.0], [0.0, 0.0, 26.041]], "sites_fractional": [["Mo", 0.1151, 0.7135, 0.0677], ["Te", 0.7844, 0.3824, 0.9995], ["Te", 0.7825, 0.3808, 0.136], ["Mo", 0.2845, 0.0486, 0.0673], ["Te", 0.9498, 0.7139, 0.9979], ["Te", 0.9491, 0.7139, 0.137], ["Mo", 0.1142, 0.2139, 0.0664], ["Te", 0.7819, 0.8796, 0.9981], ["Te", 0.7822, 0.8802, 0.1358], ["Mo", 0.2831, 0.5478, 0.0676], ["Te", 0.9482, 0.215, 0.9976], ["Te", 0.9498, 0.2141, 0.1367], ["Mo", 0.449, 0.8802, 0.0668], ["Te", 0.1168, 0.548, 0.9984], ["Te", 0.1169, 0.5476, 0.137], ["Mo", 0.4496, 0.3793, 0.0667], ["Te", 0.1158, 0.0472, 0.9989], ["Te", 0.1166, 0.0482, 0.1358], ["Mo", 0.6145, 0.7127, 0.0672], ["Te", 0.2835, 0.3817, 0.9977], ["Te", 0.2814, 0.3781, 0.1351], ["Mo", 0.7839, 0.048, 0.0672], ["Te", 0.4481, 0.7128, 0.998], ["Te", 0.4495, 0.716, 0.136], ["Mo", 0.6152, 0.2131, 0.0669], ["Te", 0.2816, 0.8801, 0.9981], ["Te", 0.2832, 0.8812, 0.1363], ["Mo", 0.7831, 0.5492, 0.0673], ["Te", 0.4498, 0.2135, 0.9971], ["Te", 0.4503, 0.2143, 0.1365], ["Mo", 0.9491, 0.8794, 0.0673], ["Te", 0.6157, 0.547, 0.9975], ["Te", 0.6151, 0.546, 0.1361], ["Mo", 0.9509, 0.3811, 0.0677], ["Te", 0.616, 0.0459, 0.9983], ["Te", 0.6161, 0.0469, 0.1359], ["Al", 0.2816, 0.9366, 0.3509], ["O", 0.8058, 0.2777, 0.3556], ["O", 0.8666, 0.4351, 0.6112], ["O", 0.5182, 0.8698, 0.439], ["O", 0.1116, 0.1238, 0.5506], ["O", 0.4335, 0.3438, 0.2775], ["Al", 0.4363, 0.5551, 0.7604], ["O", 0.5296, 0.0122, 0.7066], ["Al", 0.6796, 0.2967, 0.3913], ["O", 0.6115, 0.1622, 0.786], ["Al", 0.4227, 0.3213, 0.4264], ["Al", 0.5486, 0.9992, 0.3973], ["O", 0.0883, 0.3222, 0.5066], ["O", 0.3966, 0.1577, 0.5499], ["O", 0.3063, 0.5044, 0.7149], ["Al", 0.123, 0.0868, 0.7394], ["O", 0.327, 0.653, 0.5681], ["Al", 0.2416, 0.7579, 0.7992], ["O", 0.3276, 0.7542, 0.6863], ["O", 0.059, 0.3819, 0.7029], ["O", 0.7084, 0.4939, 0.6406], ["Al", 0.6249, 0.1187, 0.6605], ["Al", 0.4532, 0.062, 0.7604], ["Al", 0.4051, 0.1691, 0.6578], ["O", 0.6654, 0.3912, 0.83], ["O", 0.7767, 0.0763, 0.7588], ["O", 0.4204, 0.1402, 0.8268], ["O", 0.1383, 0.5989, 0.7569], ["O", 0.7605, 0.824, 0.6519], ["O", 0.6706, 0.6185, 0.8272], ["O", 0.453, 0.3842, 0.8804], ["O", 0.8617, 0.5491, 0.5103], ["O", 0.2113, 0.2951, 0.284], ["O", 0.7181, 0.8226, 0.4643], ["O", 0.4825, 0.6556, 0.4952], ["Al", 0.3545, 0.4355, 0.2714], ["O", 0.2223, 0.3447, 0.6292], ["Al", 0.2079, 0.7438, 0.6445], ["O", 0.2973, 0.6249, 0.4142], ["Al", 0.4688, 0.6603, 0.564], ["O", 0.5989, 0.3048, 0.3385], ["Al", 0.4013, 0.7205, 0.4627], ["Al", 0.0544, 0.2017, 0.8231], ["O", 0.275, 0.021, 0.6286], ["O", 0.2112, 0.243, 0.7265], ["O", 0.1423, 0.579, 0.6453], ["O", 0.6109, 0.819, 0.5699], ["Al", 0.7357, 0.9003, 0.522], ["Al", 0.754, 0.2024, 0.7564], ["Al", 0.6686, 0.761, 0.7113], ["Al", 0.381, 0.4009, 0.6077], ["Al", 0.2892, 0.204, 0.3066], ["Al", 0.2095, 0.7212, 0.4221], ["O", 0.869, 0.6248, 0.7707], ["Al", 0.3108, 0.976, 0.5654], ["O", 0.5975, 0.5525, 0.3308], ["Al", 0.5915, 0.416, 0.3027], ["O", 0.4255, 0.5499, 0.2259], ["Al", 0.0237, 0.42, 0.7667], ["O", 0.1808, 0.0281, 0.7875], ["O", 0.4322, 0.9625, 0.3544], ["O", 0.7923, 0.4299, 0.4282], ["O", 0.1166, 0.2602, 0.3975], ["Al", 0.2747, 0.1236, 0.8383], ["O", 0.6461, 0.1773, 0.5303], ["Al", 0.5989, 0.026, 0.5539], ["O", 0.7716, 0.8325, 0.7639], ["O", 0.0736, 0.5481, 0.5197], ["O", 0.3333, 0.2577, 0.3702], ["Al", 0.9985, 0.4337, 0.6467], ["O", 0.9019, 0.0827, 0.8517], ["Al", 0.8487, 0.6856, 0.5046], ["Al", 0.1441, 0.2856, 0.5669], ["Al", 0.4821, 0.5608, 0.3659], ["O", 0.4684, 0.4841, 0.425], ["O", 0.6364, 0.1915, 0.8964], ["O", 0.4405, 0.9564, 0.5585], ["O", 0.8772, 0.7963, 0.3364], ["Al", 0.6926, 0.443, 0.4758], ["O", 0.2896, 0.7144, 0.8516], ["O", 0.3748, 0.8921, 0.773], ["O", 0.6791, 0.7359, 0.2603], ["Al", 0.5895, 0.6373, 0.4546], ["Al", 0.8414, 0.9958, 0.7873], ["Al", 0.2324, 0.5602, 0.3528], ["Al", 0.1891, 0.3484, 0.6946], ["Al", 0.0864, 0.8889, 0.8224], ["O", 0.1954, 0.9835, 0.5181], ["O", 0.8746, 0.3345, 0.4985], ["Al", 0.7748, 0.455, 0.7788], ["O", 0.8663, 0.9163, 0.555], ["Al", 0.9536, 0.4163, 0.3529], ["O", 0.283, 0.7538, 0.4834], ["Al", 0.7825, 0.5076, 0.5792], ["Al", 0.5812, 0.2245, 0.8417], ["Al", 0.0342, 0.9568, 0.5439], ["Al", 0.9457, 0.4992, 0.4629], ["O", 0.36, 0.5353, 0.8272], ["O", 0.6678, 0.0333, 0.6169], ["Al", 0.81, 0.7257, 0.8022], ["O", 0.5806, 0.8302, 0.6887], ["O", 0.5592, 0.7971, 0.8682], ["Al", 0.2151, 0.6803, 0.5419], ["O", 0.8036, 0.6684, 0.5704], ["Al", 0.3432, 0.3879, 0.8397], ["O", 0.1886, 0.9783, 0.8759], ["Al", 0.7457, 0.6788, 0.3034], ["Al", 0.1276, 0.9051, 0.4572], ["Al", 0.5703, 0.4626, 0.8346], ["O", 0.5776, 0.5945, 0.7138], ["O", 0.5496, 0.1897, 0.6266], ["O", 0.5603, 0.3227, 0.4425], ["Al", 0.4182, 0.6983, 0.8377], ["Al", 0.7551, 0.1798, 0.4791], ["O", 0.0961, 0.422, 0.3281], ["O", 0.753, 0.2519, 0.6896], ["O", 0.1951, 0.6867, 0.3508], ["O", 0.939, 0.5398, 0.3272], ["Al", 0.6508, 0.8623, 0.413], ["Al", 0.0292, 0.2983, 0.4424], ["O", 0.9337, 0.5116, 0.7018], ["O", 0.5741, 0.7068, 0.3937], ["Al", 0.0035, 0.3894, 0.5385], ["O", 0.3295, 0.0767, 0.3083], ["Al", 0.6606, 0.8886, 0.6318], ["O", 0.0018, 0.087, 0.7743], ["O", 0.6857, 0.9894, 0.3727], ["O", 0.0189, 0.4323, 0.4181], ["O", 0.6454, 0.3962, 0.5427], ["O", 0.8586, 0.3645, 0.7812], ["Al", 0.8215, 0.1427, 0.3678], ["Al", 0.0457, 0.6821, 0.3525], ["Al", 0.5868, 0.462, 0.6863], ["O", 0.9812, 0.8298, 0.4925], ["O", 0.7482, 0.5381, 0.2775], ["O", 0.4884, 0.5576, 0.6015], ["O", 0.3123, 0.3295, 0.5485], ["O", 0.0225, 0.3385, 0.5978], ["O", 0.6723, 0.408, 0.7256], ["Al", 0.1203, 0.9171, 0.6552], ["O", 0.2366, 0.8866, 0.4182], ["O", 0.0826, 0.9874, 0.414], ["O", 0.2101, 0.2304, 0.8442], ["O", 0.1081, 0.7731, 0.7915], ["O", 0.0534, 0.975, 0.6939], ["O", 0.3936, 0.1302, 0.7202], ["Al", 0.8523, 0.8074, 0.605], ["Al", 0.2722, 0.1766, 0.5249], ["O", 0.0707, 0.3447, 0.8089], ["O", 0.1272, 0.0887, 0.3307], ["Al", 0.4642, 0.8483, 0.7262], ["Al", 0.0278, 0.9257, 0.3474], ["Al", 0.0858, 0.2656, 0.3272], ["O", 0.9345, 0.8414, 0.8345], ["O", 0.1147, 0.8456, 0.3332], ["O", 0.4591, 0.7194, 0.768], ["O", 0.0173, 0.8725, 0.6021], ["O", 0.6394, 0.1493, 0.4262], ["O", 0.0397, 0.659, 0.4246], ["Al", 0.7792, 0.414, 0.674], ["Al", 0.0187, 0.6632, 0.7368], ["Al", 0.1801, 0.1565, 0.401], ["O", 0.2068, 0.7964, 0.5821], ["O", 0.7039, 0.598, 0.4703], ["Al", 0.5592, 0.2362, 0.5592], ["O", 0.4501, 0.4221, 0.7837], ["O", 0.8723, 0.1696, 0.4343], ["O", 0.3517, 0.528, 0.3282], ["O", 0.9302, 0.1556, 0.3239], ["O", 0.1052, 0.7742, 0.683], ["O", 0.7152, 0.0283, 0.5109], ["O", 0.281, 0.2042, 0.4585], ["Al", 0.232, 0.5916, 0.7026], ["O", 0.4475, 0.3369, 0.6521], ["H", 0.5052, 0.6231, 0.2358], ["H", 0.8199, 0.5277, 0.2887], ["H", 0.7265, 0.8175, 0.2448], ["H", 0.421, 0.1151, 0.3078], ["H", 0.1798, 0.9567, 0.9118], ["H", 0.7034, 0.2631, 0.9134], ["H", 0.5564, 0.8482, 0.8955], ["H", 0.8535, 0.091, 0.8789]]}, "definitions": "The barrier for holes is the channel's valence edge less the insulator's, and that for electrons is the insulator's conduction edge less the channel's. By our own rule, the glass's valence edge passes over one filled level for every 20 anions, which in oxides usually puts it 0.2 to 0.7 eV under the highest, and with nitrogen can put it further. Its conduction edge passes over up to as many empty levels that are spread over fewer than ten atoms.", "run_times": ["r²SCAN and HSE06 on the channel in our DFT code, 2 runs (3 to 12 atoms): 17 to 235 s each on 16 vCPUs (AMD EPYC, Intel Xeon).", "melt, quench and vibrations of the glass with PET-MAD, 6 runs (125 atoms): 1,840 to 2,189 s each on 4 vCPUs (Intel Xeon).", "r²SCAN relaxation of the glass in our DFT code, 6 runs (125 atoms): 111 to 282 s each on 16 vCPUs (AMD EPYC, Intel Xeon).", "levels of the glass in our DFT code, once with HSE06 and twice with dielectric-dependent PBE0, 6 runs (125 atoms): 141 to 354 s each on 16 vCPUs (AMD EPYC, Intel Xeon).", "melt and quench of the film with PET-MAD, 16 runs (182 atoms): 1,233 to 3,356 s each on 4 vCPUs (AMD EPYC, Intel Xeon).", "relaxation of the sheet on the film with PET-MAD and D3, 16 runs (218 atoms): 474 to 2,019 s each on 4 vCPUs (AMD EPYC, Intel Xeon).", "r²SCAN+rVV10 relaxation of the stack in our DFT code, 16 runs (218 atoms): 85 to 176 s each on 16 vCPUs (AMD EPYC, Intel Xeon)."]}